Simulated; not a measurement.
{"formula": "Ba3Al(BO3)3", "space_group": "R-3", "property": "point defect", "of": {"defect": "Si on Al's site", "site": ["Al", "3b", 0, 0, 0.5]}, "method": {"name": "DD-RSH-CAM supercell at one k-point, with the atoms held where r²SCAN left them after a search in PBEsol, and corrected for its size", "program": "VASP 6.6.1, with our DFT code for the band gap and the permittivities, and pydefect 0.10.1 for the correction", "known_error": "Seventeen donors' levels were 0.19 eV from measured ones on average, but the six deeper than 0.1 eV were 0.4 off and the worst 1.7."}, "notes": ["Charges from +1 to −1 were calculated, in a supercell of 128 atoms whose images lie 12.6 Å apart. There, at one mean-value k-point, away from Γ, VASP relaxed twelve defect structures with PBEsol, and then, with r²SCAN, the best at each charge that the defect held. A relaxation stops, often at its first step in the second functional, once it is predicted to gain under 4 meV more in the first or 8 meV in the second, and that gain is counted. One that runs out of steps may have up to 50 meV left. The size correction (after Kumagai and Oba) uses a static permittivity of 10.1 to 10.5 by axis. Of two sites it is on the one that is lowest at a charge of +1, by 0.21 eV in PBEsol. Its other charges were started only there, and on another site its levels may differ.", "VASP then ran DD-RSH-CAM on four of the defect's structures and on the perfect cell, with the atoms held. Those are the states that were stable in r²SCAN or might become so, and the hybrid hasn't tested any other charge. The valence-band top is the perfect cell's highest level, moved by r²SCAN's step from its k-point to the true top, and the gap of 8.3 eV is DD-RSH-CAM's by our DFT code. DD-RSH-CAM's share of exact exchange falls from 100% at short range to 31% at long range, which is the inverse of the crystal's electronic permittivity, and is half way between at 0.3 Å.", "Only the nearest neighbours are listed, so longer bonds may be left out.", "In our tests on nine oxides of Zn, Cd or main-group metals, DD-RSH-CAM's gap was always wider than the measured one, by 0.7 eV on average. So this gap may be too wide, and levels may lie nearer one edge or both than is given.", "The remaining notes are on the crystal's structure and ground state.", "The gap in r²SCAN is typically 20 to 30% too narrow, by our tests."], "caution": "Some of these results are doubtful; see the notes after them.", "values": {"host_band_gap_eV": 8.27, "stable_charges": [1, -1], "transition_levels": [{"charges": "+1/-1", "above_valence_band_eV": 6.87, "below_conduction_band_eV": 1.39}]}, "structure": {"cell": {"a": 12.593, "c": 9.005}, "sites": [["Ba", "18f", 0.0377, 0.4717, 0.3012], ["Al", "3a", 0, 0, 0], ["Al", "3b", 0, 0, 0.5], ["B", "18f", 0.051, 0.173, 0.2333], ["O", "18f", 0.0153, 0.2562, 0.1935], ["O", "18f", 0.0268, 0.8914, 0.1315], ["O", "18f", 0.044, 0.1422, 0.3821]], "relaxed_in": "r²SCAN", "starting_structure": "a guess, made by putting other elements into another crystal's structure, and relaxing or resizing it with learned potentials"}, "ground_state": {"method": "r²SCAN", "program": "our DFT code", "energy_above_hull_meV_per_atom": 2, "magnetic_order": "none"}, "notes_on_the_results": {"notes": ["As the Fermi level rises through the gap, the defect's charge goes from +1 to −1. (+1/−1) lies 6.87 eV above the valence-band top and 1.39 eV below the conduction-band bottom. It takes more than one electron at once (negative U), and there the charge 0 lies 0.32 eV higher.", "Counting from the valence-band top, the study from r²SCAN's energies, in HSE06's gap of 6.3 eV, has (+1/0) at 5.15 eV; (0/−1) unsettled at 5.92 eV. That puts (+1/0) 1.19 eV below HSE06's conduction-band bottom. That study's energy at a charge of 0 isn't plain r²SCAN's, whose self-interaction tends to spread a carrier. The trapped electron's energy is taken from its orbital, as calculated in the same structure without that carrier. Not all of that study's levels are settled.", "At a charge of +1, it has 6 O at 1.80 Å, where Al had 6 O at 1.91 Å. At a charge of −1, it has 3 O at 1.77 Å, where Al had 6 O at 1.91 Å (of which 3 O are now 2.91 Å away), and lies 0.3 Å off the site, and 3 O atoms have moved 1.0 Å away from the defect's site.", "At a charge of −1, DD-RSH-CAM leaves a force of 0.7 eV/Å, net of any in the perfect cell, on an atom, so that state might gain up to some tenths of an eV by relaxing. With self-interaction taken out, the study in r²SCAN traps an electron 1.19 eV from the conduction-band bottom, at a charge of 0. Methods can differ by half an eV or more on such a carrier, even on one structure."]}, "run_times": {"this_property": ["Our DFT code, r²SCAN DFPT permittivity and Born charges with their ground state (32 atoms, 3×3×3 k-mesh, further k-points of its own for the field's response): 15 s on 16 vCPUs (AMD EPYC).", "Our DFT code, RPA@r²SCAN dielectric matrix at one q-point with its ground state (32 atoms, 1 k-point, 1,720 empty bands, 150 eV screening cutoff): 66 s on 16 vCPUs (Intel Xeon).", "Our DFT code, DD-RSH-CAM single point (32 atoms, 3×3×3 k-mesh): 1.8 min on 16 vCPUs (Intel Xeon).", "Our DFT code, DD-RSH-CAM's screened stand-in single point with band energies (32 atoms, 3×3×3 k-mesh, bands at 1 k-point): 2.0 min on 16 vCPUs (Intel Xeon).", "Our DFT code, r²SCAN single point (32 atoms, 3×3×3 k-mesh): 16 s on 4 vCPUs (AMD EPYC).", "Our DFT code, HSE06 single point with band energies (32 atoms, 3×3×3 k-mesh, bands at 1 k-point): 84 s on 16 vCPUs (AMD EPYC).", "Our DFT code, r²SCAN single point with band energies (32 atoms, 54 k-points, bands at 4 k-points): 10 s on 16 vCPUs (AMD EPYC).", "Our DFT code, r²SCAN DFPT Γ-point phonons, permittivity and Born charges with their ground state (32 atoms, 3×3×3 k-mesh, further k-points of its own for the field's response): 43 s on 16 vCPUs (AMD EPYC).", "pydefect, finite-size charge corrections, 18 runs: 2 to 4 s each on 4 vCPUs, summing to 43 s.", "Its runs, timed or not, include those on the perfect crystal, and the semilocal search for the defect's structures."]}}